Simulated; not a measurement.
{"formula": "Ba4SrSn5O15", "space_group": "P4/mmm", "property": "Seebeck coefficient against doping and temperature", "of": {"carriers": "holes"}, "method": {"name": "Boltzmann equation at a constant relaxation time, on r²SCAN's bands with spin–orbit coupling", "program": "The DFT code and BoltzTraP2 26.3.1", "known_error": "In our only tests with gaps over 1 eV in r²SCAN, on three oxides and TiCoSb, whose gaps reach 2.2 eV, it fell short of all 14 measured coefficients, typically by a third. Our checks add no k-points between the lines that a note describes, so a value can occasionally be off by several times what they show, above all where many bands cross near an edge, as in a supercell."}, "notes": ["Each mass is that of one parabolic band with as many holes and the same conductivity or Seebeck coefficient.", "The values without an axis are for grains of all orientations side by side.", "While one sign of carrier conducts, the coefficient depends on how the relaxation time changes with energy, and not on its length. The second set of values has scattering in proportion to the density of states, which in doped crystals missed measurements by more, nearly always falling short, and sometimes had the wrong sign.", "Doping only moves the Fermi level in the static crystal's bands, which is crude at 10²¹ per cm³. Phonon drag and polarons are left out, and whether the crystal can be so doped or so heated isn't calculated.", "The remaining notes are on the crystal's structure and ground state.", "The gap of an oxide of Zn, Cd, In or tetravalent Sn in r²SCAN is often half the real one."], "caution": "Some of these results are doubtful; see the notes after them.", "values": {"net_doping_per_cm3": [1e+18, 1e+19, 1e+20, 1e+21], "seebeck_coefficient_microvolt_per_K": {"300 K": [680, 483, 296, 134], "600 K": [788, 590, 393, 204], "900 K": [839, 641, 443, 249]}, "seebeck_coefficient_with_scattering_by_density_of_states_microvolt_per_K": {"300 K": [545, 348, 163, 88], "600 K": [698, 500, 307, 152], "900 K": [731, 573, 377, 195]}, "seebeck_coefficient_by_axis_microvolt_per_K": {"a": {"300 K": [678, 482, 298, 142], "600 K": [789, 591, 394, 203], "900 K": [834, 636, 438, 242]}, "c": {"300 K": [690, 491, 288, 68], "600 K": [785, 586, 390, 218], "900 K": [881, 684, 487, 303]}}, "conductivity_over_relaxation_time_1e18_per_ohm_m_s": {"300 K": [0.011, 0.11, 1.0, 8.8], "600 K": [0.0088, 0.088, 0.87, 8.4], "900 K": [0.0082, 0.082, 0.82, 8.1]}, "conductivity_over_relaxation_time_by_axis_1e18_per_ohm_m_s": {"a": {"300 K": [0.014, 0.14, 1.3, 12], "600 K": [0.012, 0.12, 1.2, 11], "900 K": [0.011, 0.11, 1.1, 11]}, "c": {"300 K": [0.0037, 0.037, 0.38, 2.9], "600 K": [0.0027, 0.027, 0.27, 2.4], "900 K": [0.0028, 0.028, 0.28, 2.8]}}, "undoped_seebeck_coefficient_microvolt_per_K": {"900 K": -770}, "undoped_seebeck_coefficient_with_scattering_by_density_of_states_microvolt_per_K": {"900 K": -861}, "undoped_seebeck_coefficient_by_axis_microvolt_per_K": {"a": {"900 K": -738}, "c": {"900 K": -845}}, "undoped_conductivity_over_relaxation_time_1e18_per_ohm_m_s": {"900 K": 0.00048}, "undoped_conductivity_over_relaxation_time_by_axis_1e18_per_ohm_m_s": {"a": {"900 K": 0.0005}, "c": {"900 K": 0.00043}}, "undoped_carriers_of_each_sign_per_cm3": {"900 K": 3700000000000000.0}, "fermi_level_below_the_valence_band_top_eV": {"300 K": [-0.13, -0.07, -0.01, 0.07], "600 K": [-0.33, -0.22, -0.09, 0.04], "900 K": [-0.56, -0.38, -0.2, -0.01]}, "conductivity_mass_in_electron_masses": {"300 K": [2.6, 2.7, 2.8, 3.2], "600 K": [3.2, 3.2, 3.2, 3.4], "900 K": [3.4, 3.4, 3.4, 3.5]}, "seebeck_mass_in_electron_masses": {"300 K": [4.2, 4.3, 4.6, 5.2], "600 K": [4.9, 4.9, 4.9, 5.0], "900 K": [4.9, 4.9, 4.9, 4.8]}, "highest_power_factor_over_relaxation_time_1e10_W_per_m_K2_s": {"300 K": 16, "600 K": 35, "900 K": 50}, "doping_at_that_power_factor_per_cm3": {"300 K": 8e+20, "600 K": 1e+21, "900 K": 1e+21}, "seebeck_coefficient_at_that_power_factor_microvolt_per_K": {"300 K": 150, "600 K": 204, "900 K": 249}, "gap_of_these_bands_eV": 1.63}, "structure": {"cell": {"a": 4.117, "c": 20.585}, "sites": [["Ba", "2g", 0, 0, 0.1979], ["Ba", "2g", 0, 0, 0.3994], ["Sr", "1a", 0, 0, 0], ["Sn", "1d", 0.5, 0.5, 0.5], ["Sn", "2h", 0.5, 0.5, 0.098], ["Sn", "2h", 0.5, 0.5, 0.2989], ["O", "1c", 0.5, 0.5, 0], ["O", "2e", 0, 0.5, 0.5], ["O", "2h", 0.5, 0.5, 0.1985], ["O", "2h", 0.5, 0.5, 0.3995], ["O", "4i", 0, 0.5, 0.0963], ["O", "4i", 0, 0.5, 0.2988]], "relaxed_in": "r²SCAN", "starting_structure": "a calculated one from the Materials Project"}, "ground_state": {"method": "r²SCAN", "program": "dft", "energy_above_hull_meV_per_atom": 7, "magnetic_order": "none"}, "notes_on_the_results": {"notes": ["The bands have a gap of 1.63 eV, against a gap of 1.62 eV without spin–orbit coupling.", "The sums count the calculated bands' states within 1.2 eV of the band edges, with BoltzTraP2's limit on the Fermi function's argument (fd._FD_XMAX) set to 60. For the second set, our script finds the mean squared velocity at each energy in bins of 0.005 meV, on up to eight randomly shifted k-meshes.", "BoltzTraP2 interpolated the bands from 585 k-points that symmetry leaves distinct, and misses further points near the edges by about 1 meV. The crystal's lattice planes lie up to 20.6 Å apart, so each k-point near a band edge was put on a line of 16 across the zone, at right angles to those planes. As a check, the sums were repeated with lines of half as many, and with a Fourier series that is smoother from one line to the next, each time with other random shifts. That changes the given tables of Seebeck coefficients and conductivities by 2% or less, with a coefficient's size taken as at least 86 μV/K and at most 500.", "At 900 K and light doping, the undoped crystal's own electrons and holes shrink the second set's values. Those values then hang on the gap.", "The undoped values hang on the gap, and the coefficient above all on the assumption that electrons and holes have the same relaxation time. At 900 K they hold only for a perfect crystal, since a real one's defects can outnumber so few carriers. At 300 and 600 K so few carriers cross the gap that they aren't given.", "The highest power factor is sought among the dopings of 10¹⁷ to 10²¹ per cm³ that give the coefficient the carriers' own sign, and leave the Fermi level within 0.5 eV of the gap. At 600 and 900 K it is still rising at one of those limits."]}, "run_times": {"this_property": ["r²SCAN+SOC single point with band energies, 3 runs (25 atoms, 32 k-points): from 32 s (bands at 25 k-points) to 2.7 min (bands at 100 k-points) on 16 vCPUs (Intel Xeon), summing to 4.0 min.", "r²SCAN+SOC single point with band energies, 3 runs (25 atoms, 32 k-points): from 2.0 min (bands at 162 k-points) to 2.3 min (bands at 163 k-points) on 16 vCPUs (Intel Xeon), summing to 6.3 min.", "BoltzTraP2, band interpolation and Boltzmann transport, 3 runs (25 atoms, 23 bands): from 18 s (325 irreducible k-points) to 51 s (585 irreducible k-points) on 4 vCPUs (AMD EPYC), summing to 1.9 min.", "Together these used 2.9 vCPU-hours."]}}